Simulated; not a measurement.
{"formula": "CaZnSnAs2", "space_group": "Cmc2_1", "property": "relaxed structure and formation energy", "method": {"name": "r²SCAN", "program": "dft", "known_error": "On compounds other than oxides and halides in our tests, it missed measured formation enthalpies by 0.06 eV per atom and volumes by 1.6% on average. Its competing phases and elements may have used any of our builds. Put on one zero, their energies agreed within 0.13 meV per atom in nine of ten, but about one magnetic run in fifty ended in another state."}, "notes": ["The values with spin–orbit coupling rest on a further run, with no atom moved. All the others leave it out.", "The hull is built from a list of measured and predicted phases of these elements, in the same method. Most of those were relaxed by a learned potential and then loosely by DFT, which in a few left the potential's cell as it was.", "A label such as As1 counts that element's sites, in the structure's order.", "Our list of phases has no other structure of this formula, so none was compared."], "structure": {"cell": {"a": 4.095, "b": 14.641, "c": 8.237}, "sites": [["Ca", "4a", 0, 0.1757, 0], ["Zn", "4a", 0, 0.3967, 0.1929], ["Sn", "4a", 0, 0.0841, 0.3632], ["As", "4a", 0, 0.1957, 0.6355], ["As", "4a", 0, 0.4746, 0.4678]], "relaxed_in": "r²SCAN", "before_relaxation": {"source": "a calculated one from the Open Quantum Materials Database", "space_group": "Cmc2_1", "cell": {"a": 4.147, "b": 15.047, "c": 7.92}, "sites": [["Ca", "4a", 0, 0.1796, 0], ["Zn", "4a", 0, 0.3944, 0.1937], ["Sn", "4a", 0, 0.0718, 0.3582], ["As", "4a", 0, 0.195, 0.6274], ["As", "4a", 0, 0.4679, 0.4859]]}}, "values": {"formation_energy_eV_per_atom": -0.624, "energy_above_hull_meV_per_atom": 84, "cohesive_energy_eV_per_atom": 3.13, "band_gap_eV": 0.98, "gap_is_direct": false, "least_direct_gap_eV": 1.15, "density_g_per_cm3": 5.03, "volume_Å3_per_atom": 24.69, "magnetic_order": "none", "formation_energy_with_spin_orbit_eV_per_atom": -0.622, "band_gap_with_spin_orbit_eV": 0.97, "least_direct_gap_with_spin_orbit_eV": 1.14, "dimensions_of_bonding": 3, "is_polar": true, "nearest_neighbours_Å": {"Zn–As": 2.5, "Sn–As": 2.74, "Ca–As": 3.0}, "neighbours": {"Ca": "5 As (2 at 3.00 and 3 at 3.02 Å) and 1 Sn at 3.28 Å", "Zn": "4 As (2 at 2.50, 1 at 2.53 and 1 at 2.64 Å) [ZnAs₄ tetrahedron, angles 105 to 114°]", "Sn": "3 As (2 at 2.74 and 1 at 2.78 Å) and 1 Ca at 3.28 Å [SnAs₃, with angles of 95 and 97°]", "As1": "2 Zn at 2.50 Å (110° apart), 1 Sn at 2.78 Å and 3 Ca (2 at 3.00 and 1 at 3.02 Å)", "As2": "2 Zn at 2.53 and 2.64 Å, 2 Sn at 2.74 Å and 2 Ca at 3.02 Å"}, "shortest_distances_of_other_pairs_Å": {"Zn–Sn": 3.41, "Ca–Zn": 3.42}, "lowest_mixture_of_other_formulas": [{"formula": "CaSn2As2", "space_group": "R-3m", "share_of_atoms": 0.5, "formation_energy_eV_per_atom": -0.61, "structure_is_by_analogy": true}, {"formula": "CaZn2As2", "space_group": "P-3m1", "share_of_atoms": 0.5, "formation_energy_eV_per_atom": -0.806, "structure_is_from": "the Materials Project"}], "energy_above_that_mixture_meV_per_atom": 84}, "notes_on_the_results": {"notes": ["DFT reaches this structure both by itself and after a learned potential has taken the relaxation's first steps. No distortion of lower symmetry was looked for, except any that an order of spins or orbitals brings, so the crystal may be unstable against one.", "Through its 5 As, Ca shares edges with 2 Ca, 3 Zn and 1 Sn, and corners with 4 Ca (Ca–As–Ca 116°), 4 Zn and 5 Sn. Through its 4 As, Zn shares edges with 3 Ca and 2 Sn, and corners with 4 Ca, 4 Zn (Zn–As–Zn 110 to 161°) and 2 Sn. Through its 3 As, Sn shares edges with 1 Ca and 2 Zn, and corners with 5 Ca, 2 Zn and 2 Sn (Sn–As–Sn 97°).", "The formation energy is relative to fcc Ca, hcp Zn, grey Sn and black As (not its usual form).", "No moments survive from a start with parallel spins.", "The band gap is indirect, from a point near k = (0, 0, 0.28) to the zone-boundary point k = (0.5, 0.5, 0). The least direct gap lies at Γ. Here k is in the reciprocal axes of the conventional cell.", "At its size, the gap in r²SCAN is typically 20 to 40% too narrow, by our tests, and can be under half the real one."]}, "run_times": {"relaxation_and_ground_state": ["The learned potential PET-MAD, first guess at the structure, which DFT may not use (10 atoms): 16 s on 4 vCPUs (AMD EPYC).", "r²SCAN single point, 4 runs (10 atoms): from 10 s (24 k-points) to 22 s (162 k-points) on 4 vCPUs (AMD EPYC), summing to 70 s.", "r²SCAN relaxation, 2 runs (10 atoms, 6 steps): 24 s (40 k-points) and 26 s (48 k-points) on 4 vCPUs (AMD EPYC).", "r²SCAN single point with band energies, 4 runs (10 atoms, 40 k-points): from 16 s (bands at 36 k-points) to 33 s (bands at 73 k-points) on 4 vCPUs (AMD EPYC), summing to 84 s.", "r²SCAN+SOC single point with band energies (10 atoms, 24 k-points, bands at 10 k-points): 11 s on 16 vCPUs (AMD EPYC).", "Together these used 18 vCPU-minutes."]}}